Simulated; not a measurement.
{"material": "amorphous SiO₂/largely crystalline HfO₂ with an oxide layer of 50% Rb and 50% Sr, at 10.9×10¹⁴ cations/cm²", "family": "thinner and thicker dipole layers between amorphous silica and largely crystalline hafnia", "design": {"dopant": "Rb", "codopant": "Sr", "share": 50, "cations": 12}, "added_cations_1e14_per_cm2": {"Rb": 5.44, "Sr": 5.44}, "method": "Learned potentials made this structure. NEP89 quenched the two films, and PET-MAD relaxed them, and then, with every mass set to 25 u, melted the middle of the stack at 5000 K, held it at 3200 K for 4.5 ps, cooled it to 1400 K in 9 ps and then to 100 K, and relaxed it. r²SCAN at 500 eV (PAW, Γ point, dipole correction) then relaxed it for up to 12 steps, towards 0.12 eV/Å. Atoms tagged 0 stayed where the potentials put them, and those tagged 2 moved as one body. The undoped stacks' and crystalline oxides' values were calculated beforehand in the DFT code, with the same PAW files. A threshold shift is the vacuum step of a blank, which is the same stack with a layer of HfO₂, less this stack's. The blank's layer has as many cations as this one. What HSE06 adds to the blank is taken from a blank with eight. No cell was tested for whether bonds still join the silica to the hafnia.", "check_against_measurements": "At this dose the method failed its check. With La, Al and Y, mean shifts from the blank were 0.37 V off, where predicting no shift gives 0.29, though the three came out in the measured order. From the stack with no layer, which wasn't the check's zero, they were 0.20 V off. The measured values were interpolated or scaled from other doses, and the other elements and quantities are unchecked at this one. No measured shift was compared for Rb. Measured with Sr alone, in other stacks: the most negative of five caps of unknown dose (Kirsch et al., Applied Physics Letters, 2008), whose shifts were 0.25 to 0.6 V in size (Sivasubramani et al., VLSI Symposium 2007).", "limits": "There is no silicon channel, gate metal or fixed charge, and the layer was put at the interface by hand. The potentials have no explicit long-range electrostatics. PET-MAD's energies favour large dipoles more than r²SCAN's do, so it probably exaggerates differences between layers. The slab's free faces can set its gap. The melt's height is fixed by an assumed volume for each oxide, which the added thickness mostly repeats.", "note": "This is one small glass. Its step scatters from glass to glass by 0.6 to 1.2 V, depending on the layer, so only the mean of many is a prediction. A state's shares are as the DFT code divides it among the atoms, and another division would give other shares.", "zero_of_the_shifts": "The blank only adds HfO₂ to HfO₂, which should shift nothing, yet its vacuum step lies 0.41 ± 0.05 V from that of the stack with no layer, for an unknown cause. So the zero of these shifts is unsure by about that much, and those from the blank were mostly more negative than the measured ones.", "threshold_shift_of_all_cells_V": {"mean": -2.36, "standard_error": 0.113, "cells": 120, "mean_from_the_stack_with_no_layer": -1.944}, "r2SCAN": {"vacuum_step_hafnia_less_silica_eV": 0.37, "slab_gap_eV": 2.418, "highest_filled_state_shares": {"O": 0.9, "Si": 0.0, "Hf": 0.0, "Sr": 0.06, "Rb": 0.04}, "lowest_empty_state_shares": {"O": 0.55, "Si": 0.13, "Hf": 0.01, "Sr": 0.09, "Rb": 0.22}, "threshold_shift_V": -2.209, "largest_force_left_eV_per_angstrom": 0.082, "dopants": {"Rb": {"effective_coordination_number": 4.73, "oxygen_bond_angstrom": 2.851, "share_of_its_oxygens_on_Si": 0.45, "share_of_its_oxygens_on_Hf": 0.41}, "Sr": {"effective_coordination_number": 4.62, "oxygen_bond_angstrom": 2.46, "share_of_its_oxygens_on_Si": 0.2, "share_of_its_oxygens_on_Hf": 0.65}}, "Si_O_Si_bridges": 46, "oxygens_on_one_Si": 4, "O_O_bonds": 0}, "structure_from_the_learned_potentials": {"cell_angstrom": [10.5, 10.5, 31.0], "elements": "O O O O O Si Si O O O O O O O Si O O Si O O O Si Si Si Si O O Si O O O Si O Si O O O O O O O Si O O O Si O Si O O Si Si O O Si O Si O O Si Si O O O Si O Si O O Si O Si O O O O Hf Hf O Hf Hf O O O O O O O O Hf O O Hf Hf O Hf O Hf Hf O O O Hf O Hf Hf O Hf O Hf O O O O Hf O Hf Hf O Hf O Hf O Hf O O O O O O O O O O O O O O O Hf Hf Hf O O O Sr Rb Rb Sr Sr O Sr O O O O Rb Rb O Rb Sr Rb O Sr O", "tags": "000100001100000111100001011101001111100100100110101111101101001110011110211212212211111222212122211111211222112122121222111211122212112221212112111111111111111111111", "positions_angstrom": [[8.595, 2.858, 5.421], [7.49, 2.323, 7.731], [4.572, 2.184, 8.015], [4.232, 6.486, 12.355], [8.938, 7.068, 8.672], [7.246, 3.088, 6.322], [4.482, 1.883, 6.426], [7.182, 4.684, 6.604], [9.277, 2.126, 12.249], [4.708, 0.135, 9.736], [0.291, 10.341, 8.085], [3.583, 8.041, 5.969], [9.866, 8.601, 6.379], [5.073, 6.066, 6.533], [10.054, 2.414, 6.023], [10.398, 4.496, 11.803], [4.444, 3.775, 12.272], [4.608, 1.738, 9.545], [3.298, 2.264, 10.318], [5.875, 2.416, 5.742], [7.478, 7.368, 6.571], [3.532, 6.531, 6.573], [8.811, 2.454, 8.653], [4.179, 8.162, 12.359], [6.568, 6.095, 7.108], [8.954, 3.514, 9.884], [0.737, 2.29, 10.505], [5.906, 3.364, 11.584], [2.935, 6.519, 8.094], [3.438, 5.093, 10.183], [10.207, 0.818, 5.685], [3.209, 9.513, 6.556], [6.085, 4.947, 11.105], [10.02, 8.73, 12.004], [0.216, 9.562, 13.132], [2.079, 1.64, 12.671], [8.907, 1.103, 9.53], [2.65, 5.409, 5.759], [6.499, 6.269, 8.728], [5.878, 2.418, 10.294], [4.184, 0.282, 6.181], [2.167, 3.931, 6.3], [0.898, 5.703, 9.72], [8.343, 9.506, 8.198], [10.048, 2.59, 7.633], [7.708, 6.823, 9.702], [6.831, 2.663, 12.695], [9.527, 10.202, 9.095], [8.646, 6.002, 10.765], [0.786, 3.398, 5.597], [4.455, 5.218, 11.416], [2.06, 1.513, 11.09], [9.852, 9.379, 10.479], [2.146, 0.005, 10.415], [10.3, 5.902, 10.913], [2.064, 4.099, 7.935], [3.379, 9.672, 9.743], [3.712, 8.47, 10.794], [1.741, 9.798, 5.961], [9.97, 3.063, 11.099], [8.673, 8.107, 7.403], [3.147, 9.31, 8.159], [0.183, 7.206, 11.802], [5.772, 8.675, 12.535], [7.153, 9.021, 11.758], [3.262, 2.797, 5.896], [2.335, 5.307, 9.005], [7.083, 8.174, 10.368], [7.324, 0.161, 11.804], [7.893, 1.365, 12.788], [8.446, 8.409, 12.538], [0.245, 10.005, 6.495], [3.941, 2.719, 25.512], [5.085, 2.611, 21.853], [10.318, 2.747, 21.982], [1.499, 2.718, 25.573], [9.019, 1.144, 21.482], [2.649, 4.468, 25.147], [9.149, 7.967, 23.559], [0.916, 9.721, 19.829], [0.06, 6.217, 24.049], [9.19, 9.723, 25.509], [5.01, 6.198, 21.855], [2.222, 0.972, 19.783], [5.057, 9.752, 21.851], [4.861, 8.012, 19.863], [10.196, 1.248, 19.879], [9.189, 2.722, 25.511], [6.748, 2.72, 25.566], [2.648, 0.967, 25.146], [6.429, 0.97, 23.748], [8.21, 5.372, 19.611], [7.895, 4.469, 25.14], [3.834, 4.365, 21.322], [1.499, 9.716, 25.572], [0.062, 2.719, 24.043], [9.151, 0.976, 23.555], [1.226, 2.687, 20.442], [3.679, 0.841, 21.421], [9.975, 9.753, 21.753], [2.456, 9.708, 21.63], [10.133, 7.883, 19.904], [2.648, 7.966, 25.149], [5.433, 4.366, 19.936], [0.984, 6.334, 19.888], [5.31, 6.22, 24.039], [6.424, 4.47, 23.749], [7.895, 7.969, 25.141], [7.461, 0.548, 20.401], [6.359, 2.466, 20.06], [3.901, 0.97, 23.561], [10.351, 6.236, 21.869], [6.748, 6.22, 25.564], [3.942, 9.722, 25.518], [8.962, 7.798, 21.532], [3.9, 7.974, 23.562], [3.559, 7.973, 21.374], [7.898, 0.97, 25.138], [1.177, 0.969, 23.757], [0.064, 9.717, 24.042], [7.75, 6.173, 21.894], [9.0, 4.614, 21.346], [2.601, 6.069, 21.182], [5.311, 2.719, 24.04], [0.828, 6.131, 17.958], [0.089, 4.364, 19.987], [7.857, 2.912, 21.349], [1.175, 4.47, 23.761], [1.501, 6.217, 25.579], [3.944, 6.22, 25.515], [2.572, 2.657, 21.876], [6.749, 9.72, 25.567], [2.174, 8.093, 19.715], [4.952, 0.943, 19.694], [9.146, 4.476, 23.556], [3.897, 4.474, 23.559], [9.19, 6.219, 25.52], [6.993, 9.633, 17.918], [1.177, 7.964, 23.76], [6.121, 9.641, 19.673], [5.31, 9.72, 24.043], [6.38, 6.292, 20.178], [0.272, 9.74, 18.004], [6.426, 7.971, 23.75], [7.434, 8.205, 20.324], [8.84, 0.766, 17.854], [8.173, 5.455, 13.602], [1.236, 8.285, 15.473], [8.561, 7.339, 17.959], [2.891, 2.391, 17.563], [3.439, 8.694, 13.631], [0.227, 1.222, 14.262], [8.404, 5.594, 16.229], [6.256, 6.534, 18.215], [8.144, 0.913, 14.274], [0.694, 2.439, 16.316], [6.583, 8.814, 15.338], [4.448, 1.094, 13.902], [4.286, 3.568, 16.193], [2.522, 4.302, 14.295], [9.911, 4.249, 17.482], [3.61, 6.559, 17.752], [2.696, 3.858, 19.602], [6.366, 4.442, 17.088], [7.343, 2.639, 18.36]]}, "structure_after_r2SCAN": {"cell_angstrom": [10.5, 10.5, 31.0], "elements": "O O O O O Si Si O O O O O O O Si O O Si O O O Si Si Si Si O O Si O O O Si O Si O O O O O O O Si O O O Si O Si O O Si Si O O Si O Si O O Si Si O O O Si O Si O O Si O Si O O O O Hf Hf O Hf Hf O O O O O O O O Hf O O Hf Hf O Hf O Hf Hf O O O Hf O Hf Hf O Hf O Hf O O O O Hf O Hf Hf O Hf O Hf O Hf O O O O O O O O O O O O O O O Hf Hf Hf O O O Sr Rb Rb Sr Sr O Sr O O O O Rb Rb O Rb Sr Rb O Sr O", "tags": "000100001100000111100001011101001111100100100110101111101101001110011110211212212211111222212122211111211222112122121222111211122212112221212112111111111111111111111", "positions_angstrom": [[8.595, 2.858, 5.421], [7.49, 2.323, 7.731], [4.572, 2.184, 8.015], [4.222, 6.469, 12.337], [8.938, 7.068, 8.672], [7.246, 3.088, 6.322], [4.482, 1.883, 6.426], [7.182, 4.684, 6.604], [9.281, 2.066, 12.194], [4.713, 0.126, 9.731], [0.291, 10.341, 8.085], [3.583, 8.041, 5.969], [9.866, 8.601, 6.379], [5.073, 6.066, 6.533], [10.054, 2.414, 6.023], [10.393, 4.464, 11.774], [4.426, 3.746, 12.245], [4.608, 1.726, 9.544], [3.287, 2.257, 10.28], [5.875, 2.416, 5.742], [7.478, 7.368, 6.571], [3.532, 6.531, 6.573], [8.811, 2.454, 8.653], [4.163, 8.146, 12.305], [6.568, 6.095, 7.108], [8.949, 3.506, 9.874], [0.729, 2.276, 10.45], [5.892, 3.344, 11.571], [2.935, 6.519, 8.094], [3.417, 5.085, 10.182], [10.207, 0.818, 5.685], [3.209, 9.513, 6.556], [6.054, 4.924, 11.063], [10.035, 8.673, 11.945], [0.299, 9.452, 13.046], [2.066, 1.616, 12.617], [8.898, 1.097, 9.516], [2.65, 5.409, 5.759], [6.499, 6.269, 8.728], [5.883, 2.397, 10.282], [4.184, 0.282, 6.181], [2.167, 3.931, 6.3], [0.879, 5.669, 9.672], [8.343, 9.506, 8.198], [10.048, 2.59, 7.633], [7.703, 6.83, 9.699], [6.841, 2.665, 12.672], [9.527, 10.202, 9.095], [8.636, 5.954, 10.706], [0.786, 3.398, 5.597], [4.435, 5.19, 11.415], [2.05, 1.499, 11.046], [9.863, 9.358, 10.441], [2.142, -0.009, 10.376], [10.286, 5.849, 10.872], [2.064, 4.099, 7.935], [3.385, 9.666, 9.736], [3.726, 8.436, 10.736], [1.741, 9.798, 5.961], [9.968, 3.031, 11.084], [8.673, 8.107, 7.403], [3.147, 9.31, 8.159], [0.175, 7.156, 11.727], [5.766, 8.609, 12.516], [7.149, 9.014, 11.782], [3.262, 2.797, 5.896], [2.335, 5.307, 9.005], [7.086, 8.176, 10.368], [7.301, 0.15, 11.85], [7.902, 1.371, 12.801], [8.471, 8.397, 12.492], [0.245, 10.005, 6.495], [3.577, 2.472, 24.781], [4.715, 2.366, 21.135], [9.965, 2.498, 21.241], [1.135, 2.471, 24.842], [8.66, 0.906, 20.758], [2.285, 4.22, 24.416], [8.785, 7.72, 22.827], [0.521, 9.504, 19.126], [-0.304, 5.97, 23.317], [8.826, 9.475, 24.778], [4.656, 5.956, 21.121], [1.849, 0.705, 19.087], [4.675, 9.496, 21.104], [4.488, 7.751, 19.12], [9.808, 1.004, 19.134], [8.825, 2.475, 24.78], [6.384, 2.472, 24.834], [2.284, 0.72, 24.415], [6.065, 0.723, 23.016], [7.856, 5.09, 18.877], [7.531, 4.222, 24.409], [3.49, 4.112, 20.623], [1.135, 9.469, 24.84], [-0.302, 2.472, 23.311], [8.787, 0.728, 22.824], [0.859, 2.439, 19.699], [3.278, 0.596, 20.718], [9.626, 9.513, 21.013], [2.077, 9.459, 20.924], [9.76, 7.666, 19.174], [2.284, 7.719, 24.417], [5.087, 4.122, 19.213], [0.633, 6.148, 19.208], [4.946, 5.973, 23.307], [6.06, 4.223, 23.018], [7.531, 7.721, 24.409], [7.04, 0.298, 19.792], [6.005, 2.209, 19.394], [3.537, 0.723, 22.83], [9.99, 6.019, 21.134], [6.384, 5.973, 24.833], [3.578, 9.475, 24.787], [8.599, 7.568, 20.812], [3.536, 7.726, 22.83], [3.2, 7.732, 20.646], [7.534, 0.723, 24.407], [0.813, 0.721, 23.026], [-0.3, 9.47, 23.311], [7.397, 5.927, 21.147], [8.656, 4.366, 20.626], [2.255, 5.823, 20.445], [4.947, 2.472, 23.308], [0.506, 5.915, 17.278], [-0.22, 4.154, 19.304], [7.509, 2.677, 20.64], [0.811, 4.223, 23.03], [1.137, 5.97, 24.848], [3.58, 5.973, 24.784], [2.188, 2.407, 21.153], [6.385, 9.473, 24.835], [1.808, 7.881, 18.994], [4.548, 0.725, 18.971], [8.782, 4.228, 22.825], [3.533, 4.226, 22.827], [8.826, 5.972, 24.789], [6.515, 9.44, 17.252], [0.813, 7.716, 23.028], [5.719, 9.403, 19.039], [4.946, 9.473, 23.312], [6.038, 6.055, 19.46], [-0.098, 9.527, 17.272], [6.062, 7.723, 23.018], [7.069, 7.971, 19.608], [8.358, 0.469, 17.046], [7.787, 5.71, 13.293], [1.094, 7.967, 15.356], [8.27, 7.131, 17.255], [2.903, 2.009, 17.116], [3.39, 8.69, 13.543], [0.283, 1.006, 14.203], [8.212, 5.346, 15.689], [5.931, 6.312, 17.483], [8.189, 0.968, 14.295], [0.788, 2.382, 16.0], [5.346, 7.968, 15.448], [4.517, 1.131, 13.938], [4.167, 3.292, 15.659], [2.181, 4.125, 14.095], [9.677, 3.973, 16.906], [3.268, 5.713, 17.222], [2.401, 3.58, 18.912], [6.228, 4.176, 16.486], [6.996, 2.313, 17.707]]}, "run_times": ["melt and quench of 2 cells with the learned potential PET-MAD, 64 runs (165 atoms): 2,137 to 5,387 s each on 4 vCPUs (AMD EPYC, Intel Xeon).", "r²SCAN relaxation, 121 runs (165 atoms): 129 to 1,321 s each on 16 vCPUs (AMD EPYC, Intel Xeon).", "HSE06 single point, 4 runs (165 atoms): 450 to 978 s each on 16 vCPUs (AMD EPYC, Intel Xeon)."]}